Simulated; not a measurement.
{"formula": "InCl", "space_group": "P2_13", "property": "relaxed structure and ground state", "method": {"name": "PBE+D3", "program": "dft", "in_general": "The crystal is relaxed with density functional theory in a plane-wave PAW code, using PBE+D3, with spin. That is PBE, a GGA functional, with the D3(BJ) correction for dispersion forces. DFT starts from a learned potential's guess (PET-MAD or PET-OMat) where that lies near the starting structure, and from the starting structure too where the guess goes far. A few collinear magnetic orders are tried wherever a moment survives, and the relaxation keeps the starting symmetry unless such an order lowers it. All this is at 0 K, for perfectly ordered crystals, without zero-point energy, spin–orbit coupling or a Hubbard U."}, "structure": {"cell": {"a": 12.241}, "sites": [["In", "4a", 0.0328, 0.0328, 0.0328], ["In", "4a", 0.4655, 0.4655, 0.4655], ["In", "12b", 0.0318, 0.7521, 0.7809], ["In", "12b", 0.0306, 0.7484, 0.2832], ["Cl", "4a", 0.2067, 0.2067, 0.2067], ["Cl", "4a", 0.799, 0.799, 0.799], ["Cl", "12b", 0.0001, 0.3006, 0.9474], ["Cl", "12b", 0.0089, 0.301, 0.4432]], "relaxed_in": "PBE+D3", "starting_structure": "a measured one from the Crystallography Open Database", "before_relaxation": {"space_group": "P2_13", "cell": {"a": 12.368}, "sites": [["In", "4a", 0.032, 0.032, 0.032], ["In", "4a", 0.469, 0.469, 0.469], ["In", "12b", 0.028, 0.752, 0.778], ["In", "12b", 0.0292, 0.7487, 0.2788], ["Cl", "4a", 0.2029, 0.2029, 0.2029], ["Cl", "4a", 0.7983, 0.7983, 0.7983], ["Cl", "12b", 0.004, 0.304, 0.9472], ["Cl", "12b", 0.0097, 0.3025, 0.45]]}}, "values": {"volume_Å3_per_atom": 28.66, "density_g_per_cm3": 4.35, "formation_energy_eV_per_atom": -0.918, "band_gap_eV": 2.06, "least_direct_gap_eV": 2.06, "magnetic_order": "none"}, "measured": ["Measured at an unlisted temperature: a = 12.368 Å (Acta Crystallographica 20, 905, 1966; COD 2310999). The relaxed volume is 3.0% smaller. In the measured cell, the relaxed fractional coordinates put every atom within 0.09 Å of its measured place."], "notes_on_the_results": {"notes": ["Relaxed InCl: space group P2_13, 64 atoms in the primitive cell, 28.66 Å³ per atom, 4.35 g/cm³", "Neighbours: In1 and In3 have 6 Cl (3 at 2.88 to 2.95 and 3 at 3.36 to 3.52 Å) and 3 In at 3.49 to 3.56 Å [more Cl from 3.69 Å]. In2 has 3 Cl at 2.90 Å and 3 In at 3.49 Å. In4 has 6 Cl at 2.89 to 3.48 Å and 3 In at 3.56 Å [1 more Cl at 4.17 Å]. Cl1 has 6 In (3 at 2.95 and 3 at 3.36 Å). Cl2 has 6 In (3 at 2.92 and 3 at 3.48 Å). Cl3 has 6 In at 2.88 to 3.46 Å. Cl4 has 3 In (1 at 2.89, 1 at 2.90 and 1 at 2.95 Å).", "Formation energy: −0.918 eV per atom, from fcc In (space group Fm-3m, not its usual form) and Cl₂ molecules.", "Magnetism: no moments survive from a start with parallel spins.", "Band gap (PBE+D3): 2.06 eV, direct, at a point near k = (0.22, 0, 0.17). Here k is in the reciprocal axes of the conventional cell."]}, "run_times": {"this_calculation": ["The learned potential PET-MAD, first guess at the structure, which DFT may not use (64 atoms): 14 s on 4 vCPUs (AMD EPYC).", "PBE+D3 single point (64 atoms, 2×2×2 k-mesh, spin-polarised): 15 s on 16 vCPUs (AMD EPYC).", "PBE+D3 relaxation, 2 runs (64 atoms): 20 s (3×3×3 k-mesh, 3 steps) and 32 s (2×2×2 k-mesh, 6 steps) on 16 vCPUs.", "PBE+D3 single point with band energies, 4 runs (64 atoms, 2×2×2 k-mesh): from 25 s (bands at 7 k-points) to 39 s (bands at 14 k-points) on 16 vCPUs, summing to 2.3 min.", "s-dftd3, D3 dispersion energies at several volumes (64 atoms): 1 s on 4 vCPUs (Intel Xeon).", "Together these used 55 vCPU-minutes."]}}